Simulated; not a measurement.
{"formula": "Y2Mo3O12", "space_group": "Pba2", "property": "point defect", "of": {"defect": "Zr on Y's site", "site": ["Y", "4c", 0.1878, 0.5038, 0.4744]}, "method": {"name": "HSE06 supercell at one k-point, with the atoms held where r²SCAN left them after a search in PBEsol, and corrected for its size", "program": "VASP 6.6.1, with our DFT code for the band gap and the permittivities, and pydefect 0.10.1 for the correction"}, "notes": ["Charges from +1 to −1 were calculated, in a supercell of 68 atoms whose images lie 10.3 Å apart. There, at one mean-value k-point, away from Γ, VASP relaxed twelve defect structures with PBEsol, and then, with r²SCAN, the best at each charge that the defect held. A relaxation stops, often at its first step in the second functional, once it is predicted to gain under 4 meV more in the first or 8 meV in the second, and that gain is counted. One that runs out of steps may have up to 50 meV left. The size correction (after Kumagai and Oba) uses a static permittivity of 8.2 to 8.4 by axis. Of two sites it is on the one that is lowest at a charge of +1, by 0.02 eV in PBEsol. Its other charges were started only there, and on another site its levels may differ.", "Only the nearest neighbours are listed, so longer bonds may be left out.", "In such a compound of Mo, HSE06's gap may be too wide as well as too narrow, and the levels' depths err with it.", "The remaining notes are on the crystal's structure and ground state.", "A real form can lie above another if it is made at high pressure or temperature. DFT can also misrank two forms, as r²SCAN puts rutile above anatase, and hcp Co above bcc.", "In a wide-gap oxide of Ti, V, Nb, Ta, Mo or W, the gap in r²SCAN is typically 0 to 15% below the measured edge of absorption, by our tests."], "caution": "Some of these results are doubtful; see the notes after them.", "values": {"host_band_gap_eV": 5.03, "stable_charges": [1, 0], "further_charges_may_be_stable": true, "transition_levels": [{"charges": "+1/0", "above_valence_band_eV": null, "below_conduction_band_eV": null}]}, "structure": {"cell": {"a": 10.319, "b": 10.353, "c": 10.601}, "sites": [["Y", "4c", 0.0067, 0.1876, 0], ["Y", "4c", 0.1878, 0.5038, 0.4744], ["Mo", "4c", 0.0026, 0.7937, 0.38], ["Mo", "4c", 0.205, 0.5119, 0.0936], ["Mo", "4c", 0.2422, 0.7563, 0.7368], ["O", "4c", 0.0065, 0.3726, 0.4284], ["O", "4c", 0.0224, 0.1951, 0.2166], ["O", "4c", 0.1188, 0.1168, 0.4566], ["O", "4c", 0.1141, 0.3854, 0.0278], ["O", "4c", 0.122, 0.8291, 0.8306], ["O", "4c", 0.1279, 0.9945, 0.0476], ["O", "4c", 0.1446, 0.1807, 0.837], ["O", "4c", 0.1546, 0.665, 0.0419], ["O", "4c", 0.1589, 0.8475, 0.4185], ["O", "4c", 0.1695, 0.6421, 0.6363], ["O", "4c", 0.1823, 0.3746, 0.6427], ["O", "4c", 0.1921, 0.5105, 0.2583]], "relaxed_in": "r²SCAN", "starting_structure": "a measured one from the Crystallography Open Database"}, "ground_state": {"method": "r²SCAN", "program": "our DFT code", "energy_above_hull_meV_per_atom": 7, "magnetic_order": "none"}, "notes_on_the_results": {"notes": ["VASP then ran HSE06 on two of the defect's structures and on the perfect cell, with the atoms held. Those are the states that were stable in r²SCAN or might become so, with any other spin that lay lowest in PBEsol but that neither of the two could hold, and the hybrid hasn't tested any other charge. The valence-band top is the perfect cell's highest level, moved by r²SCAN's step from its k-point to the true top, and the gap of 5.0 eV is HSE06's by our DFT code.", "As the Fermi level rises through the gap, the defect's charge goes from +1 to 0. (+1/0) isn't settled: at a charge of 0, the study in r²SCAN, with self-interaction taken out, traps its electron, and the hybrid binds it less than that study does, and by under 0.6 eV if at all, on a structure from that study. It isn't known whether the defect can turn negative.", "Counting from the valence-band top, the study from r²SCAN's energies, in the same gap, has (+1/0) at 3.72 eV. That study's energy at a charge of 0 isn't plain r²SCAN's, whose self-interaction tends to spread a carrier. The trapped electron's energy is taken from its orbital, as calculated in the same structure without that carrier.", "At a charge of +1, it has 7 O at 2.07 to 2.31 Å, where Y had 7 O at 2.23 to 2.43 Å.", "With self-interaction taken out, the study in r²SCAN traps an electron 1.31 eV from the conduction-band bottom, at a charge of 0. Methods can differ by half an eV or more on such a carrier, even on one structure.", "Where Zr has a partly filled d or f shell, its levels are less sure, since its structures and spins come from semilocal functionals, and a hybrid too can misplace such a shell. At a charge of −1 the extra electrons spread widely from each of the search's usual starting structures that settled in PBEsol, whose conduction band lies too low. So four distorted starting structures were relaxed again at a k-point where that band lies 0.19 eV higher. None gave a settled structure with those electrons localised in the gap. A DX centre isn't ruled out.", "These further numbers aren't settled. A state at a charge of 0 isn't counted, since a carrier is bound less than in r²SCAN with its self-interaction taken out. If it is counted, then by HSE06's own states, at +1 and 0, (+1/0) lies 0.60 eV below the conduction-band bottom.", "No starting structure put a second electron into the first one's distortion, so a state with two may lie lower than any here, which would deepen its level or add one.", "The remaining notes are on the crystal's structure and ground state.", "The crystal lies 7 meV per atom above another structure of this formula, one built by analogy with a form of Sm₂Mo₃O₁₂, in space group C2/c."], "on_the_method": {"known_error": "Twenty donors' levels were 0.13 eV from measured ones on average, but the eight deeper than 0.1 eV were 0.3 off and the worst 1.2."}}, "run_times": {"this_property": ["Our DFT code, r²SCAN single point (68 atoms, 3×3×3 k-mesh): 26 s on 16 vCPUs (AMD EPYC).", "Our DFT code, HSE06 single point with band energies (68 atoms, 4 k-points, bands at 2 k-points): 5.6 min on 32 vCPUs (AMD EPYC).", "Our DFT code, r²SCAN single point with band energies (68 atoms, 3×3×3 k-mesh, bands at 4 k-points): 28 s on 16 vCPUs (AMD EPYC).", "Our DFT code, r²SCAN DFPT Γ-point phonons, permittivity and Born charges with their ground state (68 atoms, 3×3×3 k-mesh, further k-points of its own for the field's response): 20 min on 16 vCPUs (AMD EPYC).", "pydefect, finite-size charge corrections, 21 runs: 2 to 3 s each on 4 vCPUs, summing to 45 s.", "Its runs, timed or not, include those on the perfect crystal, and the semilocal search for the defect's structures."]}}